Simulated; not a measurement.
{"material": "amorphous In₆₈Sn₃₂ oxide", "family": "amorphous oxide semiconductors", "design": {"base": "In", "second": "Sn", "second_percent": 32, "third": null, "third_percent": 0, "fourth": null, "fourth_percent": 0}, "nominal_atomic_percent": {"In": 25.56, "O": 62.41, "Sn": 12.03}, "method": "The learned potential PET-MAD-S 1.6 cooled 6 melts of about 100 atoms (starting temperature 3600 to 4000 K) at 79 to 260 K/ps, with its pressure corrected to DFT's, to 45% of their starting temperature, and then to 300 K in a few ps. r²SCAN+rVV10 then relaxed each glass's atoms and volume at 0 K. Springs kept the hot anions from pairing. So fast a quench leaves more disorder than a real glass has, and the composition may really crystallise or unmix. VASP then calculated the cells in r²SCAN+rVV10 at one k-point, without spin. A cell counts as relaxed if no force is over 0.15 eV/Å. A learned potential proposes how the ions follow a strain or a field, and directions in which it slides are pinned. That can leave one cell's modulus a fifth too high. The moduli are Voigt's averages, an upper bound. Neighbours are counted within 1.32 times the cation's usual distance to its three nearest anions, and their means are over the cations. The mean bond length averages each kind of bond's median. The formation energy is from the elements' crystals and molecules, whose runs had their own cutoff and k-meshes, with no correction. The electrons' responses are plain r²SCAN's. The spectrum is of independent electrons on a finer mesh, with the empty bands raised by HSE06's shift. Tauc's line is fitted where α is 30,000 to 200,000 per cm, and no gap is given where it ends well below the cells' lowest transitions. The index is at 633 nm, from ε∞ in a finite field, with that spectrum's dispersion.", "check_against_measurements": {"summary": "Against measurements on dense films and bulk glasses of oxides and oxynitrides, this method's mean error, and its root-mean-square error in a change, were: density 1% low and 5% (45 cases); Young's modulus 18% low and 21% (29 cases); index 1% high and 3% (34 cases); dielectric constant κ 3% low and 37% (76 cases); Tauc gap 13% low and 23% (31 cases, and 1 with no value). Over amorphous materials of all sorts, they were 1% high and 2% for 50 bond lengths, and 1% high and 13% for 53 coordination numbers. No formation energy or thermal conductivity was compared.", "properties": {"density": {"bar": "met", "least_change_taken_as_resolved": "12%"}, "Young's modulus": {"bar": "missed, with an error in a change of 21% (23% among films), against a bar of 11% and 64% for predicting no change", "least_change_taken_as_resolved": "26%"}, "refractive index": {"bar": "missed, with an error in a change of 4.1% among films, against a bar of 3.5% and 19% for predicting no change", "least_change_taken_as_resolved": "7%"}, "dielectric constant κ": {"bar": "missed, with an error in a change of 37% (45% among films), against a bar of 15% and 90% for predicting no change", "least_change_taken_as_resolved": "57%"}, "mean bond length": {"bar": "missed, with an error in a change of 2.7% among films, against a bar of 2% and 22% for predicting no change", "least_change_taken_as_resolved": "4%"}, "mean coordination number": {"bar": "missed, with an error in a change of 13% (15% among films), against a bar of 10% and 69% for predicting no change", "least_change_taken_as_resolved": "17%"}}}, "density_g_per_cm3": {"mean": 6.753, "standard_error": 0.049, "cells": 6}, "youngs_modulus_gpa": {"mean": 110.516, "standard_error": 5.201, "cells": 6}, "static_dielectric_constant": {"mean": 15.202, "standard_error": 0.628, "cells": 4}, "mean_coordination": {"mean": 5.695, "standard_error": 0.031, "cells": 6}, "mean_bond_length_angstrom": {"mean": 2.13, "standard_error": 0.001, "cells": 6}, "formation_energy_ev_per_atom": {"mean": -1.765, "standard_error": 0.007, "cells": 6}, "reuss_lower_bound_on_youngs_modulus_gpa": 98.332, "neighbours": {"In": {"O": {"number": 5.675, "median_distance_angstrom": 2.163}}, "O": {"In": {"number": 2.331, "median_distance_angstrom": 2.163}, "Sn": {"number": 1.101, "median_distance_angstrom": 2.06}}, "Sn": {"O": {"number": 5.736, "median_distance_angstrom": 2.06}}}, "run_times": ["melt and quench on the learned potential PET-MAD-S 1.6 (with VASP's single points, to correct its pressure), 6 runs (96 to 101 atoms): 2,353 to 6,083 s each on 16 vCPUs (AMD EPYC, Intel Xeon).", "r²SCAN+rVV10 relaxation in VASP, 6 runs (96 to 101 atoms): 545 to 4,155 s each on 16 vCPUs (AMD EPYC).", "r²SCAN response to a field in VASP, 4 runs (96 to 101 atoms): 1,360 to 4,954 s each on 16 vCPUs (AMD EPYC, Intel Xeon).", "r²SCAN+rVV10 force constants in VASP, 4 runs (96 to 101 atoms): 788 to 1,242 s each on 16 vCPUs (AMD EPYC, Intel Xeon).", "r²SCAN+rVV10 elastic constants in VASP, 6 runs (96 to 101 atoms): 815 to 2,564 s each on 16 vCPUs (AMD EPYC, Intel Xeon).", "HSE06 levels in VASP, 4 runs (96 to 101 atoms): 264 to 328 s each on 16 vCPUs (AMD EPYC).", "r²SCAN optical spectrum in VASP, 4 runs (96 to 101 atoms): 1,048 to 2,046 s each on 16 vCPUs (AMD EPYC)."]}